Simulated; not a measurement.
{"formula": "Ba2BiScO6", "space_group": "Fm-3m", "property": "Seebeck coefficient against doping and temperature", "of": {"carriers": "electrons"}, "method": {"name": "Boltzmann equation at a constant relaxation time, on HSE06's bands with spin–orbit coupling, as our own script fitted them to its levels and r²SCAN's", "program": "The DFT code and BoltzTraP2 26.3.1", "known_error": "In our only tests with gaps over 1 eV in r²SCAN, on three oxides and TiCoSb, whose gaps reach 2.2 eV, it fell short of all 14 measured coefficients, typically by a third."}, "notes": ["BoltzTraP2 interpolated the bands from 74 k-points that symmetry leaves distinct, and misses further points near the edges by about 1 meV.", "Each mass is that of one parabolic band with as many electrons and the same conductivity or Seebeck coefficient.", "While one sign of carrier conducts, the coefficient depends on how the relaxation time changes with energy, and not on its length. The second set of values has scattering in proportion to the density of states, which in doped crystals missed measurements by more, nearly always falling short, and sometimes had the wrong sign.", "The highest power factor is sought among the dopings of 10¹⁷ to 10²¹ per cm³ that give the coefficient the carriers' own sign, and leave the Fermi level within 0.5 eV of the gap.", "Doping only moves the Fermi level in the static crystal's bands, which is crude at 10²¹ per cm³. Phonon drag and polarons are left out, and whether the crystal can be so doped or so heated isn't calculated.", "The remaining notes are on the crystal's structure and ground state.", "The gap in r²SCAN is typically 20 to 30% too narrow, by our tests."], "values": {"net_doping_per_cm3": [1e+18, 1e+19, 1e+20, 1e+21], "seebeck_coefficient_microvolt_per_K": {"300 K": [-525, -329, -149, -40], "600 K": [-618, -421, -229, -78], "900 K": [-672, -474, -280, -110]}, "seebeck_coefficient_with_scattering_by_density_of_states_microvolt_per_K": {"300 K": [-466, -273, -107, -16], "600 K": [-561, -364, -177, -35], "900 K": [-613, -415, -222, -56]}, "conductivity_over_relaxation_time_1e18_per_ohm_m_s": {"300 K": [0.051, 0.51, 5.1, 43], "600 K": [0.049, 0.49, 4.8, 41], "900 K": [0.045, 0.45, 4.5, 39]}, "fermi_level_above_the_conduction_band_bottom_eV": {"300 K": [-0.09, -0.03, 0.05, 0.25], "600 K": [-0.24, -0.12, 0.01, 0.24], "900 K": [-0.41, -0.23, -0.04, 0.22]}, "conductivity_mass_in_electron_masses": {"300 K": [0.55, 0.55, 0.56, 0.65], "600 K": [0.58, 0.58, 0.59, 0.68], "900 K": [0.62, 0.62, 0.63, 0.73]}, "seebeck_mass_in_electron_masses": {"300 K": [1.3, 1.3, 1.3, 1.4], "600 K": [1.3, 1.3, 1.3, 1.4], "900 K": [1.3, 1.3, 1.3, 1.3]}, "highest_power_factor_over_relaxation_time_1e10_W_per_m_K2_s": {"300 K": 11, "600 K": 30, "900 K": 50}, "doping_at_that_power_factor_per_cm3": {"300 K": 1e+20, "600 K": 3e+20, "900 K": 5e+20}, "seebeck_coefficient_at_that_power_factor_microvolt_per_K": {"300 K": -132, "600 K": -142, "900 K": -152}, "gap_of_these_bands_eV": 3.5}, "structure": {"cell": {"a": 8.383}, "sites": [["Ba", "8c", 0.25, 0.25, 0.25], ["Bi", "4a", 0, 0, 0], ["Sc", "4b", 0.5, 0.5, 0.5], ["O", "24e", 0.2499, 0, 0]], "relaxed_in": "r²SCAN", "starting_structure": "a calculated one from the Alexandria database"}, "ground_state": {"method": "r²SCAN", "program": "dft", "energy_above_hull_meV_per_atom": 0, "magnetic_order": "none"}, "notes_on_the_results": {"notes": ["The bands are r²SCAN's, corrected by a fit to HSE06's own levels at 52 k-points. Near the edges the fit misses a point that is left out of it by about 8 meV, on average.", "The bands have a gap of 3.50 eV, against a gap of 2.41 eV in r²SCAN with spin–orbit coupling.", "Within 0.3 eV of their bottom, the conduction bands have minima at X (3 valleys) and at Γ (one valley, 0.02 eV higher). Near the valence band's top the fit misses one of HSE06's own levels by 31 meV. Valleys with a barrier of under 15 meV between them count as one."]}, "run_times": {"this_property": ["r²SCAN+SOC single point with band energies, 2 runs (10 atoms, 4×4×4 k-mesh): 8 s (bands at 20 k-points) and 14 s (bands at 74 k-points) on 16 vCPUs (AMD EPYC).", "r²SCAN+SOC single point with band energies, 3 runs (10 atoms, 4×4×4 k-mesh): from 14 s (bands at 3 k-points) to 18 s (bands at 5 k-points) on 4 vCPUs (Intel Xeon), summing to 48 s.", "Gaussian-process model of a hybrid's correction to the bands, 3 runs: 1 to 2 s each on 4 vCPUs (Intel Xeon), summing to 4 s.", "HSE06+SOC single point with band energies, 2 runs (10 atoms, 3×3×3 k-mesh, light settings): 53 s (bands at 20 k-points) and 56 s (bands at 28 k-points) on 16 vCPUs (AMD EPYC).", "BoltzTraP2, band interpolation and Boltzmann transport (10 atoms, 10 bands, 74 irreducible k-points): 6 s on 4 vCPUs (Intel Xeon).", "BoltzTraP2, band interpolation and search for valleys (10 atoms, 10 bands, 74 irreducible k-points): 3 s on 4 vCPUs (Intel Xeon).", "Together these used 39 vCPU-minutes."]}}